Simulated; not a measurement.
{"formula": "ZnCrF6", "space_group": "R-3", "property": "relaxed structure and formation energy", "method": {"name": "r²SCAN+U (U = 1 eV on Cr)", "program": "dft", "known_error": "On oxides and halides with a U in our tests, it missed measured formation enthalpies by 0.03 eV per atom and volumes by 1% on average. Its competing phases and elements may have used any of our builds. Put on one zero, their energies agreed within 0.13 meV per atom in nine of ten, but about one magnetic run in fifty ended in another state."}, "notes": ["A learned potential took the relaxation's first steps, and DFT finished it. No distortion of lower symmetry was looked for, except any that an order of spins or orbitals brings, so the crystal may be unstable against one.", "The hull is built from a list of measured and predicted phases of these elements, in the same method. Most of those were relaxed by a learned potential and then loosely by DFT, which in a few left the potential's cell as it was.", "The energies of the metals with a U, and of O₂, F₂ and Cl₂, each have a shift that is fitted to measured formation enthalpies.", "In our tests on fluorides of Cr and Co, the method favoured the metal's higher valence by about 0.2 eV per metal atom, which bears on the energy above the hull.", "The formation energy is relative to hcp Zn, Cr's fitted energy and F₂'s fitted energy.", "Our list of phases has no other structure of this formula, so none was compared.", "The relaxed crystal is itself among the listed phases, one from the Materials Project.", "In our tests on five chlorides and bromides, the gap in r²SCAN with a U was up to 1.5 eV too narrow. We have tested no fluoride, whose gap may be several eV too narrow.", "r²SCAN+U can choose the wrong magnetic order, or give one to a crystal that really has none."], "caution": "Some of these results are doubtful; see the notes after them.", "values": {"formation_energy_eV_per_atom": -2.639, "energy_above_hull_meV_per_atom": 0, "band_gap_eV": 1.01, "gap_is_direct": false, "least_direct_gap_eV": 1.09, "density_g_per_cm3": 4.02, "volume_Å3_per_atom": 11.93, "magnetic_order": "ferromagnetic", "kind_of_order_is_decided_in_this_method": true, "net_moment_μB_per_formula_unit": 2.0, "dimensions_of_bonding": 3, "is_polar": false, "nearest_neighbours_Å": {"Cr–F": 1.83, "Zn–F": 2.02}, "neighbours": {"Zn": "6 F at 2.02 Å [ZnF₆ octahedron]", "Cr": "6 F at 1.83 Å [CrF₆ octahedron]", "F": "1 Cr at 1.83 Å and 1 Zn at 2.02 Å (Cr–F–Zn 142°)"}, "shortest_distances_of_other_pairs_Å": {"Zn–Cr": 3.63}, "lowest_mixture_of_other_formulas": [{"formula": "CrF4", "space_group": "C2/c", "share_of_atoms": 0.625, "formation_energy_eV_per_atom": -2.607, "structure_is_from": "the Materials Project"}, {"formula": "ZnF2", "space_group": "P4_2/mnm", "share_of_atoms": 0.375, "formation_energy_eV_per_atom": -2.605, "structure_is_from": "the Materials Project"}], "energy_above_that_mixture_meV_per_atom": -33}, "structure": {"cell": {"a": 4.98, "c": 13.337}, "sites": [["Zn", "3a", 0, 0, 0], ["Cr", "3b", 0, 0, 0.5], ["F", "18f", 0.0198, 0.3843, 0.2462]], "relaxed_in": "r²SCAN+U (U = 1 eV on Cr)", "before_relaxation": {"source": "a calculated one from the Materials Project", "space_group": "R-3", "cell": {"a": 4.928, "c": 13.377}, "sites": [["Zn", "3a", 0, 0, 0], ["Cr", "3b", 0, 0, 0.5], ["F", "18f", 0.0203, 0.3758, 0.2462]]}}, "notes_on_the_results": {"notes": ["Through its 6 F, Zn shares corners with 6 Cr. Through its 6 F, Cr shares corners with 6 Zn.", "Occupations of the d shells' natural orbitals, out of 1 for each spin, with U = 1 eV on Cr: Cr, majority 0.96 × 2, 0.33 × 2, 0.28 and minority 0.28 × 2, 0.19, 0.14 × 2.", "The electrons with a U may settle in several states, and this is the lowest that a search found in this cell.", "The band gap is indirect, from the zone-boundary point k = (0, 0.5, 1) to Γ. Both edges of the gap belong to the majority spin. The least direct gap within one spin lies at Γ. Here k is in the reciprocal axes of the conventional cell."]}, "run_times": {"relaxation_and_ground_state": ["r²SCAN+U single point, 11 runs: from 4 s (8 atoms, 98 k-points, light settings) to 15 s (8 atoms, 432 k-points, spin-polarised) on 4 vCPUs (AMD EPYC), summing to 81 s.", "r²SCAN+U single point, 5 runs (spin-polarised): from 5 s (16 atoms, 64 k-points, light settings) to 44 s (32 atoms, 128 k-points) on 16 vCPUs (AMD EPYC), summing to 89 s.", "r²SCAN+U search for the lowest filling of the orbitals, 2 runs (8 atoms, 3×3×3 k-mesh, spin-polarised, light settings): 3 to 17 s each on 4 vCPUs (AMD EPYC).", "r²SCAN+U relaxation (8 atoms, 98 k-points, spin-polarised, 8 steps): 15 s on 4 vCPUs (AMD EPYC).", "r²SCAN+U single point with band energies (8 atoms, 8×8×8 k-mesh, bands at 112 k-points, spin-polarised): 9 s on 16 vCPUs (AMD EPYC).", "r²SCAN+U single point with band energies (8 atoms, 8×8×8 k-mesh, bands at 10 k-points, spin-polarised): 13 s on 4 vCPUs (AMD EPYC).", "Together these used 35 vCPU-minutes."]}}